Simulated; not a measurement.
{"formula": "Ba2Sr2Ga3", "space_group": "C2/m", "property": "relaxed structure and formation energy", "method": {"name": "r²SCAN", "program": "dft", "known_error": "On alloys and other crystals with few anions or none in our tests, it missed measured formation enthalpies by 0.05 eV per atom and volumes by 1.5% on average. Its competing phases and elements may have used any of our builds. Put on one zero, their energies agreed within 0.13 meV per atom in nine of ten, but about one magnetic run in fifty ended in another state."}, "notes": ["A learned potential took the relaxation's first steps, and DFT finished it. No distortion of lower symmetry was looked for, except any that an order of spins or orbitals brings, so the crystal may be unstable against one.", "The hull is built from a list of measured and predicted phases of these elements, in the same method. Most of those were relaxed by a learned potential and then loosely by DFT, which in a few left the potential's cell as it was.", "The states at the Fermi level are averaged over about 0.1 eV.", "A label such as Ga1 counts that element's sites, in the structure's order.", "The formation energy is relative to bcc Ba, fcc Sr (ferromagnetic in r²SCAN, unlike the real metal; the moments lower that metal by about 8 meV per Sr atom) and α-Ga.", "Our list of phases has no other structure of this formula, so none was compared."], "values": {"formation_energy_eV_per_atom": -0.349, "energy_above_hull_meV_per_atom": 90, "cohesive_energy_eV_per_atom": 2.66, "band_gap_eV": 0.0, "states_at_fermi_level_per_eV_per_atom": 0.59, "unenhanced_sommerfeld_coefficient_mJ_per_K2_per_mol_of_atoms": 1.4, "density_g_per_cm3": 4.32, "volume_Å3_per_atom": 36.17, "magnetic_order": "none", "dimensions_of_bonding": 3, "is_polar": false, "nearest_neighbours_Å": {"Ga–Ga": 2.62, "Sr–Ga": 3.31, "Ba–Ga": 3.44}, "neighbours": {"Ba": "6 Ga (2 at 3.44, 2 at 3.48 and 2 at 3.59 Å), 4 Sr (1 at 3.78, 1 at 4.09 and 2 at 4.44 Å) and 2 Ba at 4.17 Å", "Sr": "5 Ga (2 at 3.31, 2 at 3.36 and 1 at 3.46 Å), 4 Ba (1 at 3.78, 1 at 4.09 and 2 at 4.44 Å) and 4 Sr (2 at 4.09 and 2 at 4.17 Å)", "Ga1": "4 Sr at 3.36 Å and 4 Ba at 3.59 Å", "Ga2": "1 Ga at 2.62 Å, 3 Sr (2 at 3.31 and 1 at 3.46 Å) and 4 Ba (2 at 3.44 and 2 at 3.48 Å)"}, "lowest_mixture_of_other_formulas": [{"formula": "Sr8Ga7", "space_group": "P2_13", "share_of_atoms": 0.515, "formation_energy_eV_per_atom": -0.481, "structure_is_from": "the Materials Project"}, {"formula": "Ba8Ga7", "space_group": "P2_13", "share_of_atoms": 0.403, "formation_energy_eV_per_atom": -0.468, "structure_is_from": "the Materials Project"}, {"formula": "Ba13Sr2", "space_group": "P-1", "share_of_atoms": 0.082, "formation_energy_eV_per_atom": -0.022, "structure_is_from": "Alexandria"}], "energy_above_that_mixture_meV_per_atom": 90}, "structure": {"cell": {"a": 15.145, "b": 4.168, "c": 9.031, "beta": 117.33}, "sites": [["Ba", "4i", 0.3943, 0, 0.2012], ["Sr", "4i", 0.3366, 0, 0.7126], ["Ga", "2a", 0, 0, 0], ["Ga", "4i", 0.0802, 0, 0.4791]], "relaxed_in": "r²SCAN", "before_relaxation": {"source": "a calculated one from the Alexandria database", "space_group": "C2/m", "cell": {"a": 15.322, "b": 4.148, "c": 9.064, "beta": 117.24}, "sites": [["Ba", "4i", 0.3926, 0, 0.1987], ["Sr", "4i", 0.3347, 0, 0.7128], ["Ga", "2a", 0, 0, 0], ["Ga", "4i", 0.0803, 0, 0.4764]]}}, "notes_on_the_results": {"notes": ["No moments survive from a start with parallel spins. The first, coarse run had moments, which died in the relaxation."]}, "run_times": {"relaxation_and_ground_state": ["The learned potential PET-MAD, first guess at the structure, which DFT may not use (7 atoms): 14 s on 4 vCPUs (AMD EPYC).", "r²SCAN single point, 3 runs (7 atoms): from 11 s (120 k-points, light settings) to 23 s (120 k-points, spin-polarised, light settings) on 4 vCPUs, summing to 52 s.", "r²SCAN relaxation, 2 runs (7 atoms): 25 s (160 k-points, spin-polarised, 6 steps) and 25 s (400 k-points, 4 steps) on 16 vCPUs (AMD EPYC).", "r²SCAN single point with band energies (7 atoms, 200 k-points, bands at 239 k-points): 12 s on 16 vCPUs (AMD EPYC).", "Together these used 21 vCPU-minutes."]}}